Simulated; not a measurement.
{"formula": "BaCaAg2Sb2", "space_group": "P-3m1", "property": "electric field gradients and quadrupole couplings", "method": {"name": "r²SCAN+rVV10", "program": "dft", "known_error": "In our tests on 74 crystals, 83 quadrupole couplings of various elements lay typically 10% from the measured ones, and within 25% four times in five, though small ones can be far off."}, "notes": ["The gradients are for atoms at rest. Vzz is the tensor's principal value of largest size. A coupling is the size of eQVzz/h, for the isotope's tabulated quadrupole moment Q (Stone, IAEA, INDC(NDS)-0833, 2021).", "Spin–orbit coupling is left out, which can move the gradients at and beside Sb. In our tests it moved some heavy elements' by next to nothing, and Bi's in Bi₂Se₃ by over half."], "caution": "The crystal's structure or ground state is in some doubt; see the notes after the results.", "values": {"sites": {"Ba": {"Vzz_1e21_V_per_m2": -0.33, "asymmetry": 0.0, "isotope": "137Ba", "quadrupole_coupling_size_MHz": 1.9, "highest_NQR_line_MHz": 0.95}, "Ca": {"Vzz_1e21_V_per_m2": 0.32, "asymmetry": 0.0, "isotope": "43Ca", "quadrupole_coupling_size_MHz": 0.315, "highest_NQR_line_MHz": 0.068}, "Ag": {"Vzz_1e21_V_per_m2": 13.6, "asymmetry": 0.0}, "Sb": {"Vzz_1e21_V_per_m2": -11.9, "asymmetry": 0.0, "Vzz_axis": "along c", "isotope": "121Sb", "quadrupole_coupling_size_MHz": 156, "highest_NQR_line_MHz": 46.9}}}, "structure": {"cell": {"a": 4.774, "c": 8.475}, "sites": [["Ba", "1a", 0, 0, 0], ["Ca", "1b", 0, 0, 0.5], ["Ag", "2d", "1/3", "2/3", 0.3], ["Sb", "2d", "1/3", "2/3", 0.7315]], "relaxed_in": "r²SCAN+rVV10", "starting_structure": "a calculated one from the Alexandria database"}, "ground_state": {"method": "r²SCAN+rVV10", "program": "dft", "energy_above_hull_meV_per_atom": 1, "magnetic_order": "none"}, "notes_on_the_results": {"notes": ["By Löwdin's projections, Sb's p orbital along the axis of Vzz holds 1.46 electrons, and the two across it 1.34 each on average. These counts move charge from anions to cations, so they compare only between sites with like neighbours, and to about 0.03 electron. In our tests an imbalance of under 0.2 electron followed the gradient poorly.", "The remaining notes are on the crystal's structure and ground state.", "In r²SCAN+rVV10, a gap as narrow as this crystal's is often half the real one, or less."]}, "run_times": {"this_property": ["r²SCAN+rVV10 single point with electric field gradients, 2 runs (6 atoms): 9 s (1,352 k-points) and 12 s (2,890 k-points) on 16 vCPUs (AMD EPYC).", "r²SCAN+rVV10 single point (6 atoms, 648 k-points): 24 s on 4 vCPUs (AMD EPYC).", "Together these used 7.2 vCPU-minutes."]}}